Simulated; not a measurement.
{"material": "amorphous SiO₂/largely crystalline HfO₂ with an oxide layer of 75% Ga and 25% Sn", "family": "dipole layers between amorphous silica and largely crystalline hafnia", "design": {"dopant": "Ga", "codopant": "Sn", "share": 25}, "added_cations_1e14_per_cm2": {"Ga": 5.44, "Sn": 1.81}, "method": "Learned potentials made this structure. NEP89 quenched the two films, and PET-MAD relaxed them, and then, with every mass set to 25 u, melted the middle of the stack at 5000 K, held it at 3200 K for 4.5 ps, cooled it to 1400 K in 9 ps and then to 100 K, and relaxed it. r²SCAN at 500 eV (PAW, Γ point, dipole correction) then relaxed it for up to 12 steps, towards 0.12 eV/Å. Atoms tagged 0 stayed where the potentials put them, and those tagged 2 moved as one body. The undoped stacks' and crystalline oxides' values were calculated beforehand in the DFT code, with the same PAW files. A threshold shift is the vacuum step of a blank, which is the same stack with a layer of HfO₂, less this stack's.", "check_against_measurements": "This method missed its check: for six elements, differences between mean shifts were 0.32 V off, where 0.25 was allowed and predicting no change gives 0.44. That supports a large change's direction, and not its size. The other quantities are unchecked. No measured shift was compared for Ga. No measured shift was compared for Sn.", "limits": "There is no silicon channel, gate metal or fixed charge, and the layer was put at the interface by hand. The potentials have no explicit long-range electrostatics. PET-MAD's energies favour large dipoles more than r²SCAN's do, so it probably exaggerates differences between layers. The slab's free faces can set its gap. The melt's height is fixed by an assumed volume for each oxide, which the added thickness mostly repeats.", "note": "This is one small glass. Its step scatters from glass to glass by 0.6 to 1.2 V, depending on the layer, so only the mean of many is a prediction. A state's shares are as the DFT code divides it among the atoms, and another division would give other shares.", "zero_of_the_shifts": "The blank only adds HfO₂ to HfO₂, which should shift nothing, yet its vacuum step lies 0.26 ± 0.05 V from that of the stack with no layer, for an unknown cause. So the zero of these shifts is unsure by about that much, and those from the blank were mostly more negative than the measured ones.", "threshold_shift_of_all_cells_V": {"mean": 0.078, "standard_error": 0.067, "cells": 119, "mean_from_the_stack_with_no_layer": 0.344}, "left_out_of_the_mean_because": "the gap was under 0.2 eV", "r2SCAN": {"vacuum_step_hafnia_less_silica_eV": -3.157, "slab_gap_eV": 0.061, "highest_filled_state_shares": {"O": 0.93, "Si": 0.07, "Hf": 0.0, "Ga": 0.0, "Sn": 0.0}, "lowest_empty_state_shares": {"O": 0.59, "Si": 0.02, "Hf": 0.05, "Ga": 0.09, "Sn": 0.26}, "threshold_shift_V": 1.597, "largest_force_left_eV_per_angstrom": 0.097, "dopants": {"Ga": {"effective_coordination_number": 4.05, "oxygen_bond_angstrom": 1.857, "share_of_its_oxygens_on_Si": 0.25, "share_of_its_oxygens_on_Hf": 0.65}, "Sn": {"effective_coordination_number": 4.49, "oxygen_bond_angstrom": 1.992, "share_of_its_oxygens_on_Si": 0.6, "share_of_its_oxygens_on_Hf": 0.2}}, "Si_O_Si_bridges": 41, "oxygens_on_one_Si": 14, "O_O_bonds": 0}, "structure_from_the_learned_potentials": {"cell_angstrom": [10.5, 10.5, 29.0], "elements": "O O Si O O O O Si Si O O Si O O O Si O O Si Si Si O O Si O O O Si O O Si Si O O O O O Si Si O O O Si Si O O Si O O Si O O O O O O O O O Si O Si Si O O O O Si Si O O Si O Hf O Hf O Hf Hf O O Hf Hf O O O O Hf O O O O O O O Hf O Hf O Hf O Hf O O Hf O O Hf O O O Hf O Hf O O O O O Hf O O O Hf O O O O Hf Hf O Hf Hf Hf O O O Hf O O O O O Hf O O O O Ga Ga O O Ga O O Ga O O O O Sn O Ga Sn Ga", "tags": "011101000101001110010010000011001100010010101110111010100001101011110111112211121121222211222112111112122111222222221111121112121221121222211222111111111111111111111", "positions_angstrom": [[2.293, 9.936, 7.341], [7.973, 0.902, 10.24], [5.527, 6.553, 16.013], [3.945, 3.292, 13.674], [10.026, 10.475, 7.546], [7.633, 9.308, 13.391], [7.614, 9.796, 6.237], [3.198, 8.731, 6.746], [0.568, 2.601, 8.814], [5.786, 1.976, 12.341], [9.346, 1.275, 5.449], [4.925, 9.03, 11.104], [1.461, 1.271, 8.821], [9.196, 4.045, 5.58], [5.873, 4.581, 12.367], [6.83, 7.055, 9.59], [8.421, 5.199, 12.885], [6.15, 9.936, 8.393], [1.002, 10.329, 8.24], [7.352, 4.807, 11.726], [3.392, 6.002, 7.622], [3.493, 7.612, 7.899], [9.608, 7.64, 13.137], [0.441, 7.893, 5.946], [5.853, 1.203, 6.431], [0.282, 7.858, 7.588], [1.754, 5.787, 7.689], [6.083, 5.442, 6.888], [7.93, 8.117, 9.227], [3.473, 9.337, 10.493], [0.398, 6.431, 8.398], [9.341, 2.633, 6.37], [5.536, 7.718, 10.453], [3.948, 3.354, 10.955], [2.081, 8.043, 5.674], [0.166, 2.857, 7.272], [4.703, 9.292, 6.264], [3.052, 4.278, 9.951], [6.062, 10.117, 6.776], [10.09, 9.16, 5.365], [9.963, 5.668, 14.868], [6.029, 2.026, 8.892], [9.742, 6.015, 13.309], [9.2, 10.286, 6.141], [0.981, 9.413, 9.611], [1.639, 3.665, 9.454], [1.916, 9.282, 10.902], [9.614, 5.577, 7.802], [9.256, 1.757, 12.44], [4.845, 3.31, 12.338], [9.898, 2.552, 9.889], [6.267, 6.156, 8.331], [2.684, 5.602, 10.85], [4.55, 5.86, 6.421], [4.916, 9.221, 12.759], [10.116, 6.56, 5.434], [7.469, 5.895, 6.115], [5.995, 3.833, 6.892], [8.076, 2.392, 7.349], [6.542, 0.576, 9.536], [5.46, 8.137, 15.638], [9.087, 5.544, 6.226], [8.765, 2.158, 10.944], [3.85, 4.76, 8.592], [1.683, 7.887, 11.719], [0.539, 5.595, 12.432], [8.207, 7.591, 18.09], [1.334, 6.366, 11.258], [6.465, 2.39, 7.374], [7.375, 5.965, 10.657], [0.36, 6.479, 9.976], [8.989, 8.792, 14.1], [4.457, 9.521, 18.077], [7.998, 6.043, 19.616], [4.53, 0.523, 21.626], [8.022, 1.785, 23.205], [0.775, 7.813, 18.082], [1.074, 1.051, 19.488], [0.89, 6.031, 19.4], [6.268, 2.936, 23.634], [9.659, 9.95, 19.818], [6.55, 1.213, 16.279], [9.768, 4.371, 22.102], [9.75, 4.568, 19.947], [4.529, 5.773, 21.62], [9.774, 0.494, 23.579], [1.018, 0.528, 21.621], [4.524, 7.032, 23.202], [1.046, 1.666, 14.466], [6.329, 9.856, 19.939], [9.777, 8.186, 23.632], [8.025, 8.501, 21.818], [4.526, 8.5, 21.813], [6.306, 1.973, 19.864], [7.788, 1.31, 14.667], [4.522, 1.785, 23.205], [2.894, 3.264, 16.419], [4.538, 5.972, 19.485], [1.295, 10.48, 17.866], [8.886, 6.328, 16.355], [2.985, 1.915, 19.524], [1.019, 1.786, 23.203], [1.071, 2.756, 18.083], [1.018, 3.252, 21.812], [1.021, 7.036, 23.198], [2.694, 9.917, 19.974], [5.401, 0.303, 14.863], [6.273, 8.574, 18.273], [6.278, 0.495, 23.576], [4.521, 3.247, 21.81], [2.771, 5.743, 23.564], [9.774, 9.623, 22.105], [8.017, 5.778, 21.621], [2.77, 4.366, 22.099], [8.019, 3.252, 21.814], [1.013, 5.776, 21.618], [9.759, 7.098, 20.066], [6.323, 4.68, 19.973], [4.467, 4.363, 18.233], [2.505, 8.929, 18.262], [2.884, 7.144, 19.253], [2.772, 8.183, 23.63], [9.91, 2.82, 15.992], [6.239, 3.399, 18.311], [9.693, 1.922, 19.529], [6.272, 5.743, 23.578], [2.722, 9.336, 15.003], [6.272, 8.185, 23.635], [4.627, 0.672, 19.48], [6.277, 9.618, 22.107], [8.03, 0.528, 21.623], [9.589, 3.458, 18.1], [7.948, 0.807, 19.435], [6.27, 4.37, 22.104], [10.457, 5.356, 17.669], [9.769, 2.937, 23.632], [2.772, 0.494, 23.572], [8.023, 7.033, 23.206], [2.77, 2.935, 23.63], [10.026, 10.094, 14.217], [7.887, 2.194, 17.781], [1.024, 8.503, 21.808], [9.768, 5.744, 23.574], [2.775, 9.619, 22.105], [7.796, 3.432, 11.027], [7.038, 6.05, 15.775], [1.632, 10.471, 11.98], [7.918, 4.788, 17.953], [9.736, 8.465, 18.806], [4.491, 9.195, 14.562], [2.538, 4.69, 19.825], [5.982, 3.192, 16.129], [4.384, 3.817, 15.343], [6.262, 7.223, 19.833], [8.899, 8.176, 15.591], [1.238, 2.644, 16.045], [7.338, 10.249, 17.64], [4.391, 5.638, 15.403], [5.113, 1.594, 17.763], [5.296, 6.784, 17.656], [1.474, 10.32, 13.883], [5.856, 10.372, 10.862], [9.557, 1.71, 14.277], [6.552, 0.402, 13.111], [2.866, 3.411, 18.392]]}, "structure_after_r2SCAN": {"cell_angstrom": [10.5, 10.5, 29.0], "elements": "O O Si O O O O Si Si O O Si O O O Si O O Si Si Si O O Si O O O Si O O Si Si O O O O O Si Si O O O Si Si O O Si O O Si O O O O O O O O O Si O Si Si O O O O Si Si O O Si O Hf O Hf O Hf Hf O O Hf Hf O O O O Hf O O O O O O O Hf O Hf O Hf O Hf O O Hf O O Hf O O O Hf O Hf O O O O O Hf O O O Hf O O O O Hf Hf O Hf Hf Hf O O O Hf O O O O O Hf O O O O Ga Ga O O Ga O O Ga O O O O Sn O Ga Sn Ga", "tags": "011101000101001110010010000011001100010010101110111010100001101011110111112211121121222211222112111112122111222222221111121112121221121222211222111111111111111111111", "positions_angstrom": [[2.293, 9.936, 7.341], [7.855, 0.822, 10.313], [5.162, 6.554, 15.591], [3.646, 3.292, 13.363], [10.026, 10.475, 7.546], [7.298, 9.191, 13.011], [7.614, 9.796, 6.237], [3.198, 8.731, 6.746], [0.568, 2.601, 8.814], [5.683, 2.003, 12.266], [9.346, 1.275, 5.449], [4.773, 8.911, 10.956], [1.461, 1.271, 8.821], [9.196, 4.045, 5.58], [5.745, 4.56, 12.198], [6.899, 7.094, 9.53], [8.37, 4.888, 12.726], [6.15, 9.936, 8.393], [1.002, 10.329, 8.24], [7.234, 4.739, 11.554], [3.392, 6.002, 7.622], [3.493, 7.612, 7.899], [9.255, 7.466, 12.785], [0.441, 7.893, 5.946], [5.853, 1.203, 6.431], [0.282, 7.858, 7.588], [1.754, 5.787, 7.689], [6.083, 5.442, 6.888], [7.964, 8.15, 9.181], [3.352, 9.209, 10.294], [0.398, 6.431, 8.398], [9.341, 2.633, 6.37], [5.516, 7.676, 10.354], [3.883, 3.257, 10.763], [2.081, 8.043, 5.674], [0.166, 2.857, 7.272], [4.703, 9.292, 6.264], [2.997, 4.287, 9.899], [6.062, 10.117, 6.776], [10.09, 9.16, 5.365], [9.751, 5.711, 14.673], [6.029, 2.026, 8.892], [9.576, 5.894, 13.081], [9.2, 10.286, 6.141], [0.879, 9.455, 9.64], [1.553, 3.715, 9.464], [1.856, 9.256, 10.884], [9.614, 5.577, 7.802], [9.197, 1.942, 12.295], [4.715, 3.291, 12.157], [9.818, 2.481, 9.787], [6.267, 6.156, 8.331], [2.682, 5.589, 10.86], [4.55, 5.86, 6.421], [4.612, 9.065, 12.614], [10.116, 6.56, 5.434], [7.469, 5.895, 6.115], [5.995, 3.833, 6.892], [8.076, 2.392, 7.349], [6.464, 0.558, 9.522], [5.105, 8.205, 15.474], [9.087, 5.544, 6.226], [8.636, 2.177, 10.806], [3.85, 4.76, 8.592], [1.618, 7.877, 11.748], [0.497, 5.543, 12.384], [7.582, 7.641, 17.618], [1.32, 6.348, 11.253], [6.465, 2.39, 7.374], [7.39, 6.016, 10.659], [0.367, 6.488, 9.971], [8.654, 8.666, 13.689], [3.841, 9.546, 17.622], [7.327, 6.138, 19.147], [3.851, 0.59, 21.148], [7.343, 1.852, 22.727], [0.12, 7.895, 17.623], [0.465, 1.061, 19.004], [0.283, 6.158, 18.952], [5.589, 3.003, 23.156], [9.0, 9.997, 19.365], [6.021, 1.321, 15.878], [9.089, 4.437, 21.624], [9.065, 4.635, 19.52], [3.85, 5.84, 21.142], [9.096, 0.561, 23.101], [0.339, 0.595, 21.143], [3.845, 7.099, 22.724], [0.542, 1.571, 14.417], [5.682, 9.93, 19.467], [9.098, 8.252, 23.154], [7.346, 8.568, 21.34], [3.848, 8.566, 21.335], [5.655, 2.035, 19.421], [7.402, 1.188, 14.395], [3.844, 1.852, 22.727], [2.295, 3.526, 16.027], [3.924, 6.076, 19.016], [0.61, 10.542, 17.335], [8.434, 6.323, 15.957], [2.358, 1.968, 19.074], [0.34, 1.852, 22.725], [0.469, 2.799, 17.661], [0.34, 3.319, 21.334], [0.342, 7.103, 22.72], [2.003, 9.945, 19.423], [4.917, 0.303, 14.538], [5.65, 8.623, 17.748], [5.599, 0.561, 23.098], [3.842, 3.314, 21.332], [2.092, 5.81, 23.086], [9.096, 9.689, 21.627], [7.338, 5.845, 21.143], [2.091, 4.433, 21.621], [7.34, 3.318, 21.336], [0.334, 5.843, 21.14], [9.105, 7.174, 19.598], [5.696, 4.773, 19.524], [3.839, 4.399, 17.863], [1.856, 9.011, 17.58], [2.288, 7.201, 18.601], [2.093, 8.25, 23.152], [9.321, 3.019, 15.601], [5.622, 3.474, 17.896], [9.088, 1.959, 19.113], [5.593, 5.81, 23.1], [2.304, 9.311, 15.062], [5.593, 8.251, 23.157], [3.98, 0.694, 18.988], [5.598, 9.685, 21.629], [7.351, 0.594, 21.145], [8.977, 3.507, 17.742], [7.302, 0.864, 18.997], [5.591, 4.436, 21.626], [9.924, 5.375, 17.307], [9.09, 3.004, 23.154], [2.093, 0.56, 23.094], [7.344, 7.1, 22.728], [2.092, 3.001, 23.152], [9.675, 9.947, 13.767], [7.289, 2.266, 17.391], [0.345, 8.569, 21.33], [9.089, 5.811, 23.096], [2.096, 9.685, 21.627], [7.606, 3.404, 10.739], [6.632, 6.052, 15.206], [1.784, 10.43, 12.03], [7.338, 4.849, 17.517], [9.076, 8.541, 18.322], [4.039, 9.182, 14.365], [1.873, 4.776, 19.401], [5.436, 3.308, 15.765], [3.837, 3.97, 14.996], [5.589, 7.346, 19.406], [8.521, 8.15, 15.219], [0.661, 2.853, 15.705], [6.742, 10.314, 17.211], [3.935, 5.795, 14.936], [4.505, 1.64, 17.308], [4.965, 6.619, 17.243], [1.076, 10.283, 13.807], [5.646, 10.342, 10.807], [9.091, 1.842, 14.064], [6.186, 0.261, 12.851], [2.234, 3.502, 18.002]]}, "run_times": ["melt and quench of 2 cells with the learned potential PET-MAD, 64 runs (165 atoms): 4,170 to 7,216 s each on 4 vCPUs (AMD EPYC).", "r²SCAN relaxation, 128 runs (165 atoms): 129 to 1,462 s each on 16 vCPUs (AMD EPYC, Intel Xeon).", "HSE06 single point, 4 runs (165 atoms): 573 to 1,313 s each on 16 vCPUs (AMD EPYC, Intel Xeon)."]}